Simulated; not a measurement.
{"material": "amorphous SiO₂/largely crystalline HfO₂ with an oxide layer of 50% Ga and 50% Nb", "family": "dipole layers between amorphous silica and largely crystalline hafnia", "design": {"dopant": "Ga", "codopant": "Nb", "share": 50}, "added_cations_1e14_per_cm2": {"Ga": 3.63, "Nb": 3.63}, "method": "Learned potentials made this structure. NEP89 quenched the two films, and PET-MAD relaxed them, and then, with every mass set to 25 u, melted the middle of the stack at 5000 K, held it at 3200 K for 4.5 ps, cooled it to 1400 K in 9 ps and then to 100 K, and relaxed it. r²SCAN at 500 eV (PAW, Γ point, dipole correction) then relaxed it for up to 12 steps, towards 0.12 eV/Å. Atoms tagged 0 stayed where the potentials put them, and those tagged 2 moved as one body. The undoped stacks' and crystalline oxides' values were calculated beforehand in the DFT code, with the same PAW files. A threshold shift is the vacuum step of a blank, which is the same stack with a layer of HfO₂, less this stack's.", "check_against_measurements": "This method missed its check: for six elements, differences between mean shifts were 0.32 V off, where 0.25 was allowed and predicting no change gives 0.44. That supports a large change's direction, and not its size. The other quantities are unchecked. No measured shift was compared for Ga. No measured shift was compared for Nb.", "limits": "There is no silicon channel, gate metal or fixed charge, and the layer was put at the interface by hand. The potentials have no explicit long-range electrostatics. PET-MAD's energies favour large dipoles more than r²SCAN's do, so it probably exaggerates differences between layers. The slab's free faces can set its gap. The melt's height is fixed by an assumed volume for each oxide, which the added thickness mostly repeats.", "note": "This is one small glass. Its step scatters from glass to glass by 0.6 to 1.2 V, depending on the layer, so only the mean of many is a prediction. A state's shares are as the DFT code divides it among the atoms, and another division would give other shares.", "zero_of_the_shifts": "The blank only adds HfO₂ to HfO₂, which should shift nothing, yet its vacuum step lies 0.26 ± 0.05 V from that of the stack with no layer, for an unknown cause. So the zero of these shifts is unsure by about that much, and those from the blank were mostly more negative than the measured ones. This layer's mean shift is negative from the blank and positive from the stack with no layer, so the calculation doesn't show which way it moves a threshold.", "threshold_shift_of_all_cells_V": {"mean": -0.053, "standard_error": 0.07, "cells": 127, "mean_from_the_stack_with_no_layer": 0.209}, "r2SCAN": {"vacuum_step_hafnia_less_silica_eV": -0.773, "slab_gap_eV": 3.221, "highest_filled_state_shares": {"O": 0.95, "Si": 0.0, "Hf": 0.04, "Nb": 0.0, "Ga": 0.01}, "lowest_empty_state_shares": {"O": 0.32, "Si": 0.0, "Hf": 0.07, "Nb": 0.6, "Ga": 0.01}, "threshold_shift_V": -1.068, "largest_force_left_eV_per_angstrom": 0.433, "dopants": {"Ga": {"effective_coordination_number": 3.92, "oxygen_bond_angstrom": 1.853, "share_of_its_oxygens_on_Si": 0.44, "share_of_its_oxygens_on_Hf": 0.38}, "Nb": {"effective_coordination_number": 4.58, "oxygen_bond_angstrom": 1.928, "share_of_its_oxygens_on_Si": 0.15, "share_of_its_oxygens_on_Hf": 0.7}}, "Si_O_Si_bridges": 42, "oxygens_on_one_Si": 12, "O_O_bonds": 0}, "structure_from_the_learned_potentials": {"cell_angstrom": [10.5, 10.5, 29.0], "elements": "O Si O Si O O Si Si O Si O Si O O O O Si O O O O Si Si O O O Si O O O O O Si O O O O Si O O O O Si O O Si Si Si O O O Si O O Si O O O O O O Si Si O O O O O Si Si Si Si O Hf O O Hf O O O Hf Hf O O O Hf O Hf O Hf O O Hf O O O O Hf O O O O O Hf Hf O O Hf Hf O O Hf Hf O Hf O O Hf O O O O O O O O Hf O Hf O Hf O O O O O O Hf O O O Hf Hf Hf O O Nb O Ga Ga Ga O O Nb O O O O O O O Nb O Nb O O Ga O", "tags": "001110000111110001010111100110010101011101101011111100110110000000000011112222222112121111212222121111112121222222222121111222211122121211112111111111111111111111111111", "positions_angstrom": [[10.264, 2.8, 5.297], [2.263, 7.018, 6.841], [2.592, 4.402, 12.181], [6.985, 0.992, 12.134], [3.622, 6.394, 10.783], [3.798, 2.827, 8.086], [10.419, 5.594, 7.337], [8.931, 3.667, 5.806], [3.517, 6.931, 5.838], [4.028, 5.005, 11.599], [4.299, 1.171, 9.949], [3.694, 2.668, 9.675], [8.033, 4.22, 11.353], [4.834, 9.149, 10.527], [2.628, 7.058, 8.422], [5.298, 7.05, 7.662], [6.586, 6.3, 8.254], [7.622, 10.357, 13.173], [7.691, 7.498, 8.319], [8.95, 6.503, 10.401], [1.378, 5.684, 6.658], [8.003, 4.422, 16.037], [4.272, 9.004, 12.086], [9.126, 2.43, 9.754], [1.411, 8.091, 10.342], [4.754, 1.205, 6.145], [3.985, 2.627, 6.482], [6.732, 0.498, 10.607], [8.177, 2.832, 15.749], [5.816, 10.239, 8.115], [1.142, 0.468, 5.927], [2.726, 9.44, 12.115], [9.658, 3.0, 8.367], [2.584, 1.463, 12.591], [2.437, 2.69, 5.933], [0.098, 3.517, 11.676], [10.167, 6.987, 8.113], [7.63, 5.771, 11.013], [4.482, 3.829, 10.511], [5.98, 2.082, 12.724], [7.506, 3.908, 5.019], [4.25, 7.688, 13.058], [5.421, 10.487, 9.74], [3.308, 9.922, 7.237], [0.856, 0.158, 10.794], [5.055, 7.336, 6.075], [0.618, 9.408, 9.782], [9.067, 7.526, 9.166], [6.522, 5.752, 9.79], [6.806, 5.028, 15.173], [9.541, 8.983, 9.692], [1.496, 4.046, 11.034], [1.452, 8.335, 6.333], [1.031, 9.946, 8.334], [2.254, 6.756, 9.954], [2.127, 2.872, 10.092], [5.306, 8.948, 5.851], [1.327, 5.449, 10.22], [5.003, 5.074, 12.841], [5.923, 6.235, 5.209], [10.247, 4.506, 8.519], [1.723, 9.815, 6.912], [6.281, 4.722, 5.78], [6.855, 5.044, 7.27], [4.933, 3.802, 5.852], [8.547, 2.899, 7.188], [9.44, 5.187, 6.115], [0.447, 2.175, 7.782], [0.943, 2.064, 6.212], [4.836, 10.209, 6.81], [1.715, 0.177, 12.176], [9.113, 3.062, 11.238], [2.894, 6.34, 17.898], [8.405, 1.175, 16.796], [0.661, 6.471, 23.917], [0.656, 8.912, 23.979], [9.411, 2.524, 23.556], [2.407, 6.52, 21.959], [4.157, 6.469, 23.916], [2.408, 1.272, 21.975], [2.407, 7.766, 23.548], [3.181, 4.701, 16.205], [6.071, 6.449, 18.274], [9.407, 9.245, 22.166], [7.435, 5.267, 20.239], [5.91, 2.524, 23.556], [5.389, 2.849, 19.859], [4.482, 7.516, 17.502], [1.482, 8.067, 19.707], [2.414, 9.983, 19.633], [5.905, 6.524, 21.958], [4.258, 5.45, 20.202], [0.66, 5.107, 22.44], [2.408, 3.99, 22.159], [7.659, 8.912, 23.981], [0.658, 3.669, 23.975], [3.15, 9.131, 17.896], [9.408, 7.768, 23.549], [5.009, 0.784, 17.838], [2.457, 9.0, 15.011], [1.897, 0.793, 16.01], [4.893, 9.049, 16.193], [8.052, 7.914, 19.815], [9.243, 1.161, 19.701], [4.158, 10.359, 22.457], [9.467, 3.122, 19.717], [9.411, 6.52, 21.962], [9.961, 8.507, 19.001], [7.659, 10.36, 22.459], [5.91, 3.995, 22.162], [7.66, 1.227, 23.934], [2.409, 2.522, 23.557], [0.658, 10.359, 22.457], [9.412, 3.99, 22.157], [7.662, 5.106, 22.438], [0.662, 1.225, 23.933], [4.156, 8.911, 23.977], [9.23, 4.954, 19.312], [4.16, 1.225, 23.932], [10.135, 1.642, 17.766], [9.732, 0.442, 15.28], [7.607, 0.151, 20.438], [9.927, 6.592, 18.119], [5.909, 9.249, 22.169], [7.662, 3.669, 23.971], [5.909, 1.276, 21.975], [5.908, 7.767, 23.548], [6.59, 7.848, 14.534], [4.177, 2.032, 13.632], [7.483, 1.676, 18.492], [4.158, 5.106, 22.44], [2.407, 9.245, 22.166], [10.296, 8.105, 14.778], [9.409, 1.271, 21.976], [0.409, 10.352, 20.164], [7.656, 6.472, 23.912], [9.005, 9.998, 18.257], [2.335, 6.22, 19.83], [0.668, 5.236, 20.212], [1.644, 3.821, 17.099], [4.158, 3.668, 23.973], [0.122, 6.66, 16.114], [5.857, 4.371, 18.793], [5.88, 1.021, 19.733], [7.82, 4.513, 17.722], [7.216, 10.367, 15.822], [6.077, 9.551, 14.677], [4.33, 6.507, 15.691], [6.257, 6.083, 13.8], [9.321, 0.489, 13.497], [1.315, 2.08, 17.323], [8.594, 1.788, 12.186], [5.045, 8.283, 19.484], [6.394, 7.199, 20.056], [9.378, 5.25, 15.701], [2.453, 1.038, 18.392], [4.169, 10.498, 20.383], [5.2, 10.077, 12.901], [0.543, 10.386, 13.291], [7.232, 6.531, 12.331], [3.566, 3.431, 14.775], [0.725, 9.619, 15.458], [1.834, 6.15, 15.18], [3.704, 0.151, 16.776], [4.679, 4.11, 17.333], [0.508, 8.713, 17.115], [3.159, 7.358, 14.519], [4.559, 0.734, 15.085]]}, "structure_after_r2SCAN": {"cell_angstrom": [10.5, 10.5, 29.0], "elements": "O Si O Si O O Si Si O Si O Si O O O O Si O O O O Si Si O O O Si O O O O O Si O O O O Si O O O O Si O O Si Si Si O O O Si O O Si O O O O O O Si Si O O O O O Si Si Si Si O Hf O O Hf O O O Hf Hf O O O Hf O Hf O Hf O O Hf O O O O Hf O O O O O Hf Hf O O Hf Hf O O Hf Hf O Hf O O Hf O O O O O O O O Hf O Hf O Hf O O O O O O Hf O O O Hf Hf Hf O O Nb O Ga Ga Ga O O Nb O O O O O O O Nb O Nb O O Ga O", "tags": "001110000111110001010111100110010101011101101011111100110110000000000011112222222112121111212222121111112121222222222121111222211122121211112111111111111111111111111111", "positions_angstrom": [[10.264, 2.8, 5.297], [2.263, 7.018, 6.841], [2.583, 4.389, 12.169], [6.65, 0.788, 12.189], [3.62, 6.424, 10.808], [3.798, 2.827, 8.086], [10.419, 5.594, 7.337], [8.931, 3.667, 5.806], [3.517, 6.931, 5.838], [4.007, 5.02, 11.586], [4.264, 1.174, 9.939], [3.673, 2.678, 9.671], [8.016, 4.287, 11.381], [4.784, 9.151, 10.439], [2.628, 7.058, 8.422], [5.298, 7.05, 7.662], [6.586, 6.3, 8.254], [7.632, 10.435, 13.242], [7.691, 7.498, 8.319], [8.913, 6.549, 10.426], [1.378, 5.684, 6.658], [7.982, 4.658, 15.982], [4.313, 9.093, 12.014], [9.088, 2.479, 9.753], [1.466, 8.143, 10.372], [4.754, 1.205, 6.145], [3.985, 2.627, 6.482], [6.695, 0.474, 10.583], [8.185, 3.076, 15.69], [5.816, 10.239, 8.115], [1.142, 0.468, 5.927], [2.805, 9.61, 12.144], [9.658, 3.0, 8.367], [2.565, 1.623, 12.56], [2.437, 2.69, 5.933], [0.072, 3.566, 11.642], [10.167, 6.987, 8.113], [7.587, 5.812, 11.023], [4.466, 3.833, 10.516], [5.9, 2.12, 12.677], [7.506, 3.908, 5.019], [4.308, 7.84, 13.059], [5.394, 10.502, 9.699], [3.308, 9.922, 7.237], [0.906, 0.206, 10.768], [5.055, 7.336, 6.075], [0.637, 9.435, 9.796], [9.069, 7.539, 9.17], [6.498, 5.752, 9.78], [6.731, 5.199, 15.154], [9.57, 8.986, 9.703], [1.466, 4.071, 11.016], [1.452, 8.335, 6.333], [1.031, 9.946, 8.334], [2.26, 6.788, 9.962], [2.106, 2.911, 10.06], [5.306, 8.948, 5.851], [1.323, 5.494, 10.234], [4.926, 5.057, 12.885], [5.923, 6.235, 5.209], [10.247, 4.506, 8.519], [1.723, 9.815, 6.912], [6.281, 4.722, 5.78], [6.855, 5.044, 7.27], [4.933, 3.802, 5.852], [8.547, 2.899, 7.188], [9.44, 5.187, 6.115], [0.447, 2.175, 7.782], [0.943, 2.064, 6.212], [4.836, 10.209, 6.81], [1.734, 0.303, 12.166], [9.063, 3.091, 11.255], [2.839, 6.653, 17.818], [8.398, 1.42, 16.733], [0.666, 6.826, 23.831], [0.661, 9.268, 23.893], [9.415, 2.88, 23.47], [2.411, 6.875, 21.873], [4.161, 6.825, 23.83], [2.412, 1.628, 21.889], [2.412, 8.121, 23.462], [3.105, 4.978, 16.216], [6.057, 6.755, 18.18], [9.412, 9.6, 22.08], [7.422, 5.591, 20.162], [5.914, 2.88, 23.47], [5.356, 3.166, 19.772], [4.448, 7.794, 17.434], [1.489, 8.389, 19.63], [2.422, 10.323, 19.529], [5.909, 6.879, 21.872], [4.284, 5.822, 20.125], [0.665, 5.462, 22.354], [2.412, 4.346, 22.073], [7.663, 9.268, 23.895], [0.663, 4.024, 23.889], [3.15, 9.452, 17.802], [9.412, 8.124, 23.463], [5.015, 1.085, 17.686], [2.409, 9.234, 14.916], [1.868, 1.067, 15.919], [4.831, 9.284, 16.089], [8.021, 8.222, 19.741], [9.249, 1.484, 19.628], [4.163, 10.714, 22.371], [9.486, 3.443, 19.628], [9.415, 6.876, 21.876], [9.959, 8.815, 18.939], [7.664, 10.716, 22.373], [5.914, 4.35, 22.076], [7.664, 1.582, 23.848], [2.413, 2.878, 23.471], [0.663, 10.714, 22.371], [9.416, 4.346, 22.071], [7.666, 5.462, 22.352], [0.666, 1.581, 23.847], [4.161, 9.266, 23.891], [9.228, 5.269, 19.257], [4.164, 1.58, 23.846], [10.124, 1.909, 17.683], [9.712, 0.7, 15.205], [7.599, 0.497, 20.353], [9.898, 6.894, 18.057], [5.914, 9.604, 22.083], [7.666, 4.025, 23.885], [5.913, 1.632, 21.889], [5.912, 8.122, 23.462], [6.616, 7.985, 14.552], [4.098, 2.387, 13.569], [7.475, 2.003, 18.402], [4.162, 5.462, 22.354], [2.412, 9.6, 22.08], [10.225, 8.363, 14.758], [9.414, 1.627, 21.89], [0.415, 10.684, 20.077], [7.661, 6.827, 23.826], [8.986, 10.292, 18.207], [2.327, 6.554, 19.764], [0.668, 5.574, 20.144], [1.554, 4.141, 17.12], [4.162, 4.023, 23.887], [0.071, 6.922, 16.063], [5.88, 4.672, 18.712], [5.874, 1.355, 19.631], [7.811, 4.792, 17.659], [7.222, 10.484, 15.881], [6.141, 9.694, 14.683], [4.311, 6.731, 15.619], [6.135, 6.236, 13.8], [9.306, 0.723, 13.416], [1.296, 2.367, 17.232], [8.578, 1.864, 12.196], [4.998, 8.587, 19.382], [6.357, 7.509, 19.964], [9.327, 5.523, 15.628], [2.473, 1.363, 18.284], [4.175, 10.824, 20.283], [5.403, 10.142, 12.699], [0.537, 10.546, 13.253], [7.071, 6.614, 12.283], [3.437, 3.576, 14.907], [0.692, 9.878, 15.392], [1.788, 6.403, 15.133], [3.697, 0.448, 16.644], [4.634, 4.44, 17.314], [0.5, 9.006, 17.072], [3.121, 7.596, 14.49], [4.533, 0.918, 14.878]]}, "run_times": ["melt and quench of 2 cells with the learned potential PET-MAD, 64 runs (168 atoms): 3,096 to 5,842 s each on 4 vCPUs (AMD EPYC, Intel Xeon).", "r²SCAN relaxation, 127 runs (168 atoms): 116 to 860 s each on 16 vCPUs (AMD EPYC, Intel Xeon).", "HSE06 single point, 4 runs (168 atoms): 423 to 811 s each on 16 vCPUs (AMD EPYC, Intel Xeon)."]}